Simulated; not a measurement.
{"material": "amorphous Hf₀.₉B₀.₁O₁.₉₅ on monolayer MoS₂", "family": "amorphous insulators on monolayer channels", "design": {"channel": "MoS2", "host": "Hf", "guest": "B", "share": 0.1, "nitrogen": 0}, "what": "one cell of amorphous Hf₀.₉B₀.₁O₁.₉₅", "formula": "Hf31B4O68", "method": "Quenched from the melt with the learned potential PET-MAD, which also gave the vibrations, and relaxed with its cell in r²SCAN (our DFT code). The gap with vibrations is from one snapshot, so its difference from the gap at rest is noisy. A gap is at Γ. It passes over one filled level for every 20 anions, and up to as many empty ones that are spread over fewer than ten atoms. The optical permittivity is from r²SCAN in VASP.", "check_against_measurements": {"summary": "This method failed its check, against 20 barriers for holes by photoemission on MoS₂ and WS₂ of one or more layers. A change of insulator was 1.31 eV off (root mean square), where 0.5 was allowed and predicting no change gives 1.28. The values were 1.0 eV off, and the worst, one each of TiO₂ and ZnO, 2.5 eV. Three changes of channel on silica were 0.95 eV off, against 0.57. Six conduction edges by internal photoemission were from 0.4 eV too low to 1.4 eV too high. These figures are from before hydrogen was tethered to the anions in the melt. The channel's gap, which the barrier for electrons subtracts, is unchecked, as are the density, the permittivity and the bonds.", "properties": {}}, "caveats": ["By our own rule, a cell is partly crystallised if its cations' strongest Bragg peak is over half a perfect crystal's. Glassy ones have 0.15 to 0.4 of it, and some lie between.", "The hybrid's gaps of these glasses can miss those of real films by about 2 eV either way. Silica's is 9.9 eV against a measured 8.9 (Afanas'ev and Stesmans, 2000)."], "quench_ps": 14.1, "partly_crystallised": false, "density_g_cm3": 7.876, "optical_permittivity_zz": 3.715, "gap_ev": {"r2scan": 4.786, "hse06": 5.878, "dielectric_dependent_pbe0": 6.82, "dielectric_dependent_pbe0_with_vibrations": 6.366}, "cations": {"B": {"anions_around": 3.0, "median_bond_angstrom": 1.372}, "Hf": {"anions_around": 6.258, "median_bond_angstrom": 2.096}}, "largest_force_left_ev_angstrom": 0.028, "structure_from_learned_potential": {"lattice_angstrom": [[11.217, 0.0, 0.0], [0.0, 11.217, 0.0], [0.0, 0.0, 11.217]], "sites_fractional": [["O", 0.8868, 0.2916, 0.9414], ["Hf", 0.6864, 0.0332, 0.6849], ["Hf", 0.677, 0.5414, 0.2825], ["Hf", 0.6746, 0.5937, 0.9569], ["O", 0.2646, 0.3134, 0.0882], ["O", 0.778, 0.4653, 0.8961], ["O", 0.9991, 0.5758, 0.1033], ["Hf", 0.8976, 0.7295, 0.1502], ["Hf", 0.1183, 0.6027, 0.9719], ["Hf", 0.3844, 0.406, 0.9893], ["O", 0.2908, 0.96, 0.3059], ["O", 0.0781, 0.3912, 0.2589], ["Hf", 0.1491, 0.9098, 0.8992], ["Hf", 0.7209, 0.2832, 0.8593], ["O", 0.1679, 0.1142, 0.8917], ["O", 0.7034, 0.707, 0.8221], ["O", 0.0413, 0.2541, 0.7536], ["O", 0.7217, 0.0641, 0.3248], ["Hf", 0.7117, 0.4432, 0.5907], ["O", 0.3247, 0.1795, 0.6513], ["Hf", 0.7315, 0.8811, 0.3477], ["B", 0.7715, 0.3326, 0.2209], ["O", 0.3854, 0.1102, 0.0998], ["O", 0.817, 0.0548, 0.5594], ["O", 0.2056, 0.777, 0.4896], ["O", 0.0476, 0.0853, 0.5849], ["O", 0.6649, 0.2089, 0.0107], ["Hf", 0.9828, 0.3751, 0.1176], ["O", 0.8564, 0.3799, 0.6842], ["Hf", 0.9628, 0.4106, 0.8258], ["O", 0.8141, 0.8989, 0.186], ["O", 0.8211, 0.1552, 0.7672], ["Hf", 0.4002, 0.87, 0.7603], ["O", 0.7975, 0.8891, 0.7275], ["O", 0.2526, 0.6716, 0.0726], ["O", 0.4917, 0.7206, 0.7856], ["O", 0.7734, 0.2855, 0.5037], ["Hf", 0.2002, 0.1384, 0.0736], ["O", 0.7952, 0.6128, 0.6497], ["O", 0.3967, 0.8277, 0.1016], ["O", 0.4863, 0.1629, 0.3147], ["O", 0.0437, 0.3298, 0.5127], ["Hf", 0.9426, 0.9355, 0.6179], ["O", 0.2263, 0.1613, 0.2615], ["O", 0.5211, 0.5586, 0.3574], ["O", 0.5553, 0.9014, 0.6619], ["B", 0.2088, 0.0522, 0.3135], ["O", 0.4278, 0.2698, 0.8873], ["O", 0.671, 0.3426, 0.2891], ["B", 0.2528, 0.685, 0.55], ["O", 0.0355, 0.1991, 0.0704], ["O", 0.5776, 0.1302, 0.5705], ["Hf", 0.1075, 0.8493, 0.3606], ["O", 0.003, 0.5805, 0.8145], ["O", 0.7679, 0.528, 0.4422], ["O", 0.6218, 0.3679, 0.734], ["O", 0.3071, 0.6981, 0.66], ["O", 0.6491, 0.617, 0.1269], ["O", 0.8577, 0.0339, 0.9925], ["Hf", 0.8792, 0.6726, 0.4933], ["O", 0.2969, 0.7984, 0.912], ["O", 0.4734, 0.3867, 0.1394], ["O", 0.0221, 0.5896, 0.4335], ["O", 0.5941, 0.1474, 0.7952], ["O", 0.5535, 0.5794, 0.6059], ["Hf", 0.7593, 0.0711, 0.1306], ["Hf", 0.4501, 0.9559, 0.207], ["Hf", 0.1751, 0.118, 0.7074], ["Hf", 0.9216, 0.2281, 0.5931], ["O", 0.043, 0.7692, 0.9198], ["O", 0.9448, 0.8537, 0.4419], ["Hf", 0.3737, 0.2804, 0.2418], ["Hf", 0.4004, 0.5685, 0.7633], ["O", 0.1632, 0.9646, 0.0634], ["Hf", 0.4818, 0.2581, 0.6773], ["O", 0.5925, 0.0117, 0.0993], ["Hf", 0.9672, 0.1325, 0.9037], ["O", 0.8343, 0.2348, 0.1892], ["O", 0.818, 0.4403, 0.1834], ["Hf", 0.5095, 0.1184, 0.9673], ["O", 0.0783, 0.4207, 0.9669], ["O", 0.4498, 0.9826, 0.8781], ["Hf", 0.1246, 0.4472, 0.4158], ["O", 0.512, 0.5181, 0.9075], ["O", 0.1006, 0.0246, 0.3578], ["O", 0.0129, 0.9842, 0.7914], ["O", 0.5469, 0.3474, 0.5107], ["O", 0.9718, 0.7596, 0.6459], ["O", 0.3872, 0.4219, 0.6621], ["Hf", 0.4278, 0.484, 0.4831], ["O", 0.5641, 0.871, 0.3102], ["O", 0.7242, 0.7914, 0.5071], ["O", 0.8012, 0.6968, 0.3024], ["Hf", 0.6349, 0.1972, 0.4128], ["Hf", 0.8874, 0.724, 0.8067], ["B", 0.3187, 0.7647, 0.0344], ["O", 0.0502, 0.7865, 0.2123], ["O", 0.2607, 0.5713, 0.4974], ["O", 0.2761, 0.5228, 0.8845], ["O", 0.831, 0.7051, 0.9873], ["O", 0.314, 0.3828, 0.3783], ["O", 0.2374, 0.9471, 0.7325], ["Hf", 0.6374, 0.7319, 0.6598]]}, "structure_after_r2scan": {"lattice_angstrom": [[11.075, -0.105, -0.209], [-0.105, 11.177, -0.27], [-0.209, -0.27, 11.363]], "sites_fractional": [["O", 0.9002, 0.3011, 0.9196], ["Hf", 0.6687, 0.0308, 0.679], ["Hf", 0.6811, 0.5452, 0.2846], ["Hf", 0.6594, 0.603, 0.9623], ["O", 0.2637, 0.3178, 0.0957], ["O", 0.7263, 0.4488, 0.945], ["O", 0.9768, 0.5765, 0.0999], ["Hf", 0.8725, 0.7289, 0.1527], ["Hf", 0.1073, 0.6099, 0.9871], ["Hf", 0.376, 0.4123, 0.9964], ["O", 0.2882, 0.9614, 0.302], ["O", 0.0723, 0.396, 0.2553], ["Hf", 0.1527, 0.9065, 0.8976], ["Hf", 0.7245, 0.2924, 0.8527], ["O", 0.168, 0.111, 0.89], ["O", 0.7057, 0.6654, 0.8081], ["O", 0.0656, 0.2505, 0.7399], ["O", 0.7381, 0.0794, 0.3216], ["Hf", 0.7224, 0.4473, 0.5937], ["O", 0.3231, 0.1779, 0.655], ["Hf", 0.746, 0.898, 0.3708], ["B", 0.7686, 0.3291, 0.2248], ["O", 0.388, 0.1207, 0.0935], ["O", 0.783, 0.0178, 0.5398], ["O", 0.2118, 0.7817, 0.4857], ["O", 0.0338, 0.0755, 0.5877], ["O", 0.6829, 0.1964, 0.9943], ["Hf", 0.9702, 0.3782, 0.1153], ["O", 0.866, 0.3763, 0.7026], ["Hf", 0.0108, 0.3986, 0.8233], ["O", 0.8106, 0.9, 0.2], ["O", 0.8239, 0.1401, 0.7556], ["Hf", 0.4032, 0.8642, 0.7601], ["O", 0.7779, 0.8781, 0.7311], ["O", 0.2602, 0.6739, 0.0705], ["O", 0.4932, 0.7141, 0.7744], ["O", 0.778, 0.281, 0.5122], ["Hf", 0.1967, 0.1421, 0.0711], ["O", 0.8132, 0.6068, 0.6441], ["O", 0.4059, 0.8351, 0.1057], ["O", 0.4843, 0.1526, 0.3099], ["O", 0.0481, 0.3334, 0.5121], ["Hf", 0.9244, 0.9291, 0.6247], ["O", 0.2284, 0.1615, 0.2558], ["O", 0.5192, 0.5545, 0.3461], ["O", 0.5429, 0.8939, 0.65], ["B", 0.2076, 0.0546, 0.307], ["O", 0.4291, 0.2785, 0.8987], ["O", 0.6702, 0.3304, 0.2926], ["B", 0.2522, 0.689, 0.5459], ["O", 0.0306, 0.2016, 0.0615], ["O", 0.5696, 0.13, 0.5638], ["Hf", 0.1081, 0.8549, 0.3603], ["O", 0.9912, 0.5722, 0.8278], ["O", 0.7716, 0.5184, 0.4395], ["O", 0.626, 0.3763, 0.7264], ["O", 0.2915, 0.6989, 0.6635], ["O", 0.6809, 0.6374, 0.1354], ["O", 0.8623, 0.022, 0.9957], ["Hf", 0.885, 0.6688, 0.4909], ["O", 0.3054, 0.7984, 0.9141], ["O", 0.4792, 0.3914, 0.1385], ["O", 0.0301, 0.5858, 0.4384], ["O", 0.5868, 0.1602, 0.7844], ["O", 0.5727, 0.5766, 0.5859], ["Hf", 0.7654, 0.0655, 0.1349], ["Hf", 0.4577, 0.9712, 0.2172], ["Hf", 0.1774, 0.1062, 0.7071], ["Hf", 0.9335, 0.2336, 0.5922], ["O", 0.045, 0.768, 0.9195], ["O", 0.9492, 0.855, 0.4483], ["Hf", 0.3816, 0.2818, 0.2364], ["Hf", 0.3748, 0.5716, 0.77], ["O", 0.1646, 0.9655, 0.0603], ["Hf", 0.4826, 0.2646, 0.6647], ["O", 0.5931, 0.0222, 0.1046], ["Hf", 0.9555, 0.1203, 0.9012], ["O", 0.8378, 0.2381, 0.1835], ["O", 0.8097, 0.4399, 0.1935], ["Hf", 0.5149, 0.1261, 0.9661], ["O", 0.0857, 0.4239, 0.9854], ["O", 0.4763, 0.9786, 0.8738], ["Hf", 0.1316, 0.4451, 0.4122], ["O", 0.4819, 0.5441, 0.9229], ["O", 0.0989, 0.0315, 0.353], ["O", 0.0093, 0.9762, 0.7924], ["O", 0.5438, 0.3447, 0.5041], ["O", 0.9732, 0.7633, 0.6523], ["O", 0.3897, 0.432, 0.6596], ["Hf", 0.4372, 0.4902, 0.4778], ["O", 0.5733, 0.8963, 0.3255], ["O", 0.7291, 0.7838, 0.5114], ["O", 0.8028, 0.6986, 0.3174], ["Hf", 0.6371, 0.1944, 0.4129], ["Hf", 0.8854, 0.716, 0.8068], ["B", 0.3274, 0.7691, 0.0359], ["O", 0.0373, 0.7818, 0.218], ["O", 0.2695, 0.5764, 0.4892], ["O", 0.2456, 0.5159, 0.8727], ["O", 0.821, 0.7236, 0.9811], ["O", 0.3158, 0.3809, 0.3731], ["O", 0.2402, 0.9408, 0.7368], ["Hf", 0.6416, 0.7322, 0.6578]]}, "run_times": ["r²SCAN and HSE06 on the channel in our DFT code, 2 runs (3 to 12 atoms): 8 to 30 s each on 16 vCPUs (AMD EPYC, Intel Xeon).", "melt, quench and vibrations of the glass with PET-MAD, 6 runs (103 atoms): 1,745 to 2,161 s each on 4 vCPUs (AMD EPYC).", "r²SCAN relaxation of the glass in our DFT code, 6 runs (103 atoms): 133 to 695 s each on 16 vCPUs (AMD EPYC, Intel Xeon).", "levels of the glass in our DFT code, once with HSE06 and twice with dielectric-dependent PBE0, 6 runs (103 atoms): 471 to 980 s each on 16 vCPUs (AMD EPYC).", "melt and quench of the film with PET-MAD, 16 runs (124 atoms): 748 to 2,413 s each on 4 vCPUs (AMD EPYC, Intel Xeon).", "relaxation of the sheet on the film with PET-MAD and D3, 16 runs (160 atoms): 231 to 644 s each on 4 vCPUs (AMD EPYC, Intel Xeon).", "r²SCAN+rVV10 relaxation of the stack in our DFT code, 15 runs (160 atoms): 90 to 228 s each on 16 vCPUs (AMD EPYC, Intel Xeon).", "r²SCAN+rVV10 relaxation of the stack in our DFT code, with no result as it stopped with an error, 2 runs: 203 s each on 16 vCPUs (Intel Xeon)."]}